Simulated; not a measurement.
{"formula": "Am(BH4)2", "space_group": "Fdd2", "property": "magnetic ground state among collinear orders", "method": {"name": "r²SCAN", "program": "dft", "known_error": "On compounds of Ce, Yb and the actinides in our tests, it told rightly whether a magnet has a net moment or is an antiferromagnet in 29 of 41, and gave moments to 30 of 43 that have no magnetic order."}, "notes": ["The moments are spins alone, and a site's is that within a sphere whose radius is about 0.4 of its atom's shortest bond.", "The values with spin–orbit coupling rest on a further run, with no atom moved and the spins started along c. All the others leave it out.", "Nearly all the compounds of Am from which the hull is built are copies of like elements' compounds, so a missing competing phase is likelier than usual.", "A partly filled 5f shell has several states in r²SCAN, and a calculation can end in one that is up to 0.1 eV per atom above the lowest, with another gap and another ranking of the magnetic orders. In our tests against measurement, r²SCAN bound trivalent americium too weakly, by about 0.8 eV for each Am atom, and tetravalent by 0.4. So it can make americium divalent where it really isn't.", "The moments on americium are the spins alone, without the orbital moment. In trivalent americium, the usual kind, the orbital moment cancels the spin, so americium may really have no moment.", "r²SCAN puts the filled 5f levels of americium too high and the empty ones too low, so the real gap may be much wider than r²SCAN's.", "The ground state's two gaps alone don't show whether spin–orbit coupling has inverted the bands.", "With spin–orbit coupling a gap in r²SCAN is usually too narrow, unless the bands are inverted, so it needn't be nearer the real one than the gap without."], "caution": "Some of these results are doubtful; see the notes after them.", "structure": {"cell": {"a": 7.766, "b": 13.093, "c": 8.815}, "sites": [["Am", "8a", 0, 0, 0], ["B", "16b", 0.0105, 0.2302, 0.9896], ["H", "16b", -0.0026, 0.2025, 0.5844], ["H", "16b", 0.0328, 0.2671, 0.864], ["H", "16b", 0.1153, 0.4233, 0.2612], ["H", "16b", 0.1257, 0.0698, 0.2479]], "relaxed_in": "r²SCAN", "starting_structure": "a guess, made by putting other elements into another crystal's structure, with its cell estimated from like compounds, by learned potentials and a fit to DFT's volumes"}, "values": {"magnetic_order": "ferromagnetic", "kind_of_order_is_decided_in_this_method": true, "net_moment_μB_per_formula_unit": 7.0, "magnetisation_T": 0.73, "site_moments_μB": {"Am": 6.14}, "with_spin_orbit": {"sizes_of_spin_moments_μB": {"Am": 5.96}, "net_spin_moment_μB_per_formula_unit": 6.86}, "without_it_on_the_same_k_points": {"sizes_of_spin_moments_μB": {"Am": 6.14}, "net_spin_moment_μB_per_formula_unit": 7.0}, "list_of_orders": [{"order": "parallel spins", "energy_meV_per_magnetic_atom": 0}, {"order": "spins opposed in 1/4 of the Am–Am pairs at 4.40 Å and half at 5.87 Å", "energy_meV_per_magnetic_atom": 4.4}, {"order": "spins opposed in half of the Am–Am pairs at 4.40 Å and none at 5.87 Å", "energy_meV_per_magnetic_atom": 6.6}, {"order": "spins opposed in half of the Am–Am pairs at 4.40 Å and all at 5.87 Å", "energy_meV_per_magnetic_atom": 9.1}, {"order": "spins opposed in all of the Am–Am pairs at 4.40 Å and none at 5.87 Å", "energy_meV_per_magnetic_atom": 13.9}]}, "ground_state": {"method": "r²SCAN", "program": "dft", "energy_above_hull_meV_per_atom": 0}, "notes_on_the_results": {"notes": ["By their coarse meshes of k-points, the list's energies can be several meV off.", "This is the lowest state found from six collinear starts. The list's distances and energies, per Am, are from rougher runs with fewer k-points, on the structure relaxed from parallel spins. With the full k-points, and relaxed only where that promised a gain, the best other state lies 4.4 meV per Am higher. The gap depends on the magnetic order: on the k-points of the final runs in r²SCAN, an order with opposed spins at +4.4 meV per Am has a gap about 0.3 eV wider than the given order's. The list leaves out further states, from +11.4 up."]}}